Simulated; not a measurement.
{"formula": "AgCu2PSe4", "space_group": "I-42m", "property": "point defect", "of": {"defect": "Br on Se's site"}, "method": {"name": "HSE06 supercell at one k-point, with the atoms held where r²SCAN left them after a search in PBEsol, and corrected for its size", "program": "VASP 6.6.1, with our DFT code for the band gap and the permittivities, our DFT code for the step to the valence-band top, and pydefect 0.10.1 for the correction", "known_error": "Twenty donors' levels were 0.13 eV from measured ones on average, but the eight deeper than 0.1 eV were 0.3 off and the worst 1.2. Any check of this hybrid's levels against measurement, here or in the notes, used r²SCAN's step from the supercell's highest filled level to the valence-band top. None was repeated with the hybrid's own step, which is used here. That step is calculated in our DFT code, and is taken to be the same in VASP."}, "notes": ["Only the nearest neighbours are listed, so longer bonds may be left out.", "The remaining notes are on the crystal's structure and ground state.", "r²SCAN puts Cu's and Ag's filled d levels too high, so such a compound's gap is typically 0.6 to 1.1 eV too narrow, and can close."], "caution": "Some of these results are doubtful; see the notes after them.", "values": {"host_band_gap_eV": 1.25, "stable_charges": [0, -1], "further_charges_may_be_stable": true, "transition_levels": [{"charges": "0/-1", "above_valence_band_eV": 0.58, "below_conduction_band_eV": 0.68}]}, "structure": {"cell": {"a": 5.788, "c": 10.389}, "sites": [["Ag", "2a", 0, 0, 0], ["Cu", "4d", 0, 0.5, 0.25], ["P", "2b", 0, 0, 0.5], ["Se", "8i", 0.2214, 0.2214, 0.3693]], "relaxed_in": "r²SCAN", "starting_structure": "a calculated one from the Alexandria database"}, "ground_state": {"method": "r²SCAN", "program": "our DFT code", "energy_above_hull_meV_per_atom": 0, "magnetic_order": "none"}, "notes_on_the_results": {"notes": ["Charges from +1 to −1 were calculated, in a supercell of 48 atoms whose images lie 10.5 Å apart. There, at one mean-value k-point, away from Γ, VASP relaxed ten defect structures with PBEsol, and then, with r²SCAN, the best at each charge that the defect held. A relaxation stops, often at its first step in the second functional, once it is predicted to gain under 4 meV more in the first or 8 meV in the second, and that gain is counted. One that runs out of steps may have up to 50 meV left. The size correction (after Kumagai and Oba) uses a static permittivity of 12.1 to 12.3 by axis, from our DFT code's perturbation theory with r²SCAN. That functional gives this crystal a direct gap of only 0.53 eV, so the permittivity is a rough one, from a coarse k-mesh that avoids the points of high symmetry.", "VASP then ran HSE06 on two of the defect's structures and on the perfect cell, with the atoms held. Those are the states that were stable in r²SCAN or might become so, and the hybrid hasn't tested any other charge. The valence-band top is the perfect cell's highest level, moved by HSE06's own step from its k-point to the true top, and the gap of 1.3 eV is HSE06's by our DFT code. The step from the perfect cell's highest filled level to the valence-band top is 0.33 eV, by two HSE06 runs in our DFT code on r²SCAN's structures: the perfect supercell at its one k-point, and the crystal's own cell on a k-mesh. Having only one k-point shifts that level, usually downwards through the exact exchange, and counting the step from it cancels that error.", "As the Fermi level rises through the gap, the defect's charge goes from 0 to −1. (0/−1) lies 0.58 eV above the valence-band top and 0.68 eV below the conduction-band bottom. No positive state was found to be stable in the gap.", "Counting from the valence-band top, the study from r²SCAN's energies, in the same gap, has (0/−1) at 0.69 eV.", "At a charge of 0, with one unpaired electron and 46% of the atoms' spin on one P, one Br and one Se, it has 2 Cu at 2.49 Å, 1 Ag at 2.72 Å and 1 P at 2.98 Å, where Se had 1 P at 2.26 Å, 2 Cu at 2.40 Å and 1 Ag at 2.65 Å, and lies 0.5 Å off the site. At a charge of −1, it has 2 Cu at 2.46 Å and 1 Ag at 2.65 Å, where Se had 1 P at 2.26 Å, 2 Cu at 2.40 Å and 1 Ag at 2.65 Å (of which 1 P is now 3.77 Å away), and one P atom has moved 1.4 Å away from the defect's site.", "The study in r²SCAN has this doubt. The charge +1 would be stable if its energy weren't taken to move with the valence-band top from r²SCAN to HSE06. In our runs HSE06 gave about two thirds of such defects a positive charge, so any level near that band may be wrong, and +1 may be stable."]}, "run_times": {"this_property": ["Our DFT code, r²SCAN single point (8 atoms, 75 k-points): 7 s on 4 vCPUs (AMD EPYC).", "Our DFT code, HSE06 single point with band energies (8 atoms, 5×5×5 k-mesh, bands at 4 k-points): 80 s on 16 vCPUs (AMD EPYC).", "Our DFT code, r²SCAN single point with band energies (8 atoms, 5×5×5 k-mesh, bands at 4 k-points): 10 s on 4 vCPUs (AMD EPYC).", "Our DFT code, r²SCAN DFPT permittivity and Born charges with their ground state (8 atoms, 75 k-points): 11 min on 4 vCPUs (AMD EPYC).", "Our DFT code, r²SCAN DFPT Γ-point phonons with their ground state (8 atoms, 75 k-points): 11 min on 16 vCPUs (AMD EPYC).", "pydefect, finite-size charge corrections, 10 runs: 2 to 3 s each on 4 vCPUs, summing to 24 s.", "Our DFT code, HSE06 single point of the perfect supercell for the step to the valence-band top (48 atoms, 1 k-point): 19 s on 16 vCPUs (Intel Xeon).", "Our DFT code, HSE06 single point with band edges for the step to the valence-band top (8 atoms, 125 k-points): 30 s on 16 vCPUs (Intel Xeon).", "Its runs, timed or not, include those on the perfect crystal, and the semilocal search for the defect's structures."]}}